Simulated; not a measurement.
{"formula": "MgCdTeSe", "space_group": "R3m", "property": "Seebeck coefficient against doping and temperature", "of": {"carriers": "holes"}, "method": {"name": "Boltzmann equation at a constant relaxation time, on r²SCAN's bands with spin–orbit coupling and without rVV10", "program": "The DFT code and BoltzTraP2 26.3.1", "known_error": "In our only tests with gaps over 1 eV in r²SCAN, on three oxides and TiCoSb, whose gaps reach 2.2 eV, it fell short of all 14 measured coefficients, typically by a third."}, "notes": ["BoltzTraP2 interpolated the bands from 120 k-points that symmetry leaves distinct, and misses further points near the edges by about 1 meV.", "Each mass is that of one parabolic band with as many holes and the same conductivity or Seebeck coefficient.", "While one sign of carrier conducts, the coefficient depends on how the relaxation time changes with energy, and not on its length. The second set of values has scattering in proportion to the density of states, which in doped crystals missed measurements by more, nearly always falling short, and sometimes had the wrong sign.", "The highest power factor is sought among the dopings of 10¹⁷ to 10²¹ per cm³ that give the coefficient the carriers' own sign, and leave the Fermi level within 0.5 eV of the gap.", "Doping only moves the Fermi level in the static crystal's bands, which is crude at 10²¹ per cm³. Phonon drag and polarons are left out, and whether the crystal can be so doped or so heated isn't calculated.", "The remaining notes are on the crystal's structure and ground state.", "The gap in r²SCAN+rVV10 is typically 20 to 30% too narrow, by our tests.", "With spin–orbit coupling a gap in r²SCAN+rVV10 is usually too narrow, so it needn't be nearer the real one than the gap without."], "caution": "Some of these results are doubtful; see the notes after them.", "values": {"net_doping_per_cm3": [1e+18, 1e+19, 1e+20, 1e+21], "seebeck_coefficient_microvolt_per_K": {"300 K": [437, 247, 90, 23], "600 K": [530, 333, 149, 46], "900 K": [581, 384, 195, 72]}, "seebeck_coefficient_with_scattering_by_density_of_states_microvolt_per_K": {"300 K": [364, 178, 56, 2], "600 K": [469, 274, 104, 7], "900 K": [522, 328, 143, 18]}, "seebeck_coefficient_by_axis_microvolt_per_K": {"a": {"300 K": [438, 247, 90, 22], "600 K": [530, 334, 150, 45], "900 K": [582, 384, 194, 70]}, "c": {"300 K": [395, 201, 40, 78], "600 K": [486, 290, 125, 115], "900 K": [572, 386, 222, 146]}}, "conductivity_over_relaxation_time_1e18_per_ohm_m_s": {"300 K": [0.074, 0.71, 5.9, 27], "600 K": [0.059, 0.58, 5.1, 27], "900 K": [0.049, 0.48, 4.4, 27]}, "conductivity_over_relaxation_time_by_axis_1e18_per_ohm_m_s": {"a": {"300 K": [0.11, 1.1, 8.7, 39], "600 K": [0.087, 0.86, 7.6, 40], "900 K": [0.072, 0.72, 6.6, 39]}, "c": {"300 K": [0.0038, 0.035, 0.16, 1.4], "600 K": [0.0021, 0.02, 0.13, 1.5], "900 K": [0.0015, 0.015, 0.13, 1.6]}}, "undoped_seebeck_coefficient_microvolt_per_K": {"900 K": -360}, "undoped_seebeck_coefficient_with_scattering_by_density_of_states_microvolt_per_K": {"900 K": -709}, "undoped_seebeck_coefficient_by_axis_microvolt_per_K": {"a": {"900 K": -195}, "c": {"900 K": -821}}, "undoped_conductivity_over_relaxation_time_1e18_per_ohm_m_s": {"900 K": 0.0013}, "undoped_conductivity_over_relaxation_time_by_axis_1e18_per_ohm_m_s": {"a": {"900 K": 0.0015}, "c": {"900 K": 0.0011}}, "undoped_carriers_of_each_sign_per_cm3": {"900 K": 7000000000000000.0}, "fermi_level_below_the_valence_band_top_eV": {"300 K": [-0.07, 0.0, 0.1, 0.4], "600 K": [-0.2, -0.07, 0.07, 0.4], "900 K": [-0.35, -0.17, 0.03, 0.38]}, "conductivity_mass_in_electron_masses": {"300 K": [0.38, 0.39, 0.48, 1.1], "600 K": [0.48, 0.49, 0.55, 1.0], "900 K": [0.58, 0.58, 0.64, 1.1]}, "seebeck_mass_in_electron_masses": {"300 K": [0.65, 0.66, 0.68, 0.75], "600 K": [0.66, 0.66, 0.65, 0.78], "900 K": [0.66, 0.66, 0.66, 0.82]}, "highest_power_factor_over_relaxation_time_1e10_W_per_m_K2_s": {"300 K": 5.6, "600 K": 11, "900 K": 17}, "doping_at_that_power_factor_per_cm3": {"300 K": 4e+19, "600 K": 8e+19, "900 K": 1e+20}, "seebeck_coefficient_at_that_power_factor_microvolt_per_K": {"300 K": 144, "600 K": 166, "900 K": 168}, "gap_of_these_bands_eV": 1.3}, "structure": {"cell": {"a": 4.409, "c": 21.656}, "sites": [["Mg", "3a", 0, 0, 0], ["Cd", "3a", 0, 0, 0.4864], ["Te", "3a", 0, 0, 0.8709], ["Se", "3a", 0, 0, 0.364]], "relaxed_in": "r²SCAN+rVV10", "starting_structure": "a calculated one from the Alexandria database"}, "ground_state": {"method": "r²SCAN+rVV10", "program": "dft", "energy_above_hull_meV_per_atom": 72, "magnetic_order": "none"}, "notes_on_the_results": {"notes": ["The bands have a gap of 1.30 eV, against a gap of 1.56 eV without spin–orbit coupling.", "Within 0.3 eV of their top, the valence bands have maxima at Γ (one valley).", "The undoped values hang on the gap, and the coefficient above all on the assumption that electrons and holes have the same relaxation time. At 900 K they hold only for a perfect crystal, since a real one's defects can outnumber so few carriers. At 300 and 600 K the gap is too wide for the sums to give them.", "The values without an axis are for grains of all orientations side by side. It can conduct under 5% as well along c as it does at best, so the coefficient there is of little use, and a few carriers of the other sign can set it."]}, "run_times": {"this_property": ["r²SCAN single point, 2 runs (4 atoms): 7 s (108 k-points) and 10 s (338 k-points) on 4 vCPUs (AMD EPYC).", "r²SCAN single point with band energies, 2 runs (4 atoms, 108 k-points): 6 s (bands at 3 k-points) and 11 s (bands at 68 k-points) on 4 vCPUs (AMD EPYC).", "r²SCAN+SOC single point with band energies, 4 runs (4 atoms, 108 k-points): from 12 s (bands at 3 k-points) to 24 s (bands at 54 k-points) on 4 vCPUs (AMD EPYC), summing to 78 s.", "BoltzTraP2, band interpolation and Boltzmann transport (4 atoms, 8 bands, 120 irreducible k-points): 9 s on 4 vCPUs (AMD EPYC).", "BoltzTraP2, band interpolation and search for valleys (4 atoms, 8 bands, 120 irreducible k-points): 10 s on 4 vCPUs (AMD EPYC).", "Together these used 8.7 vCPU-minutes."]}}